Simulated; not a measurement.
{"formula": "Sn2Sb2Se5", "space_group": "P-3m1", "property": "lattice thermal conductivity", "of": {"temperature_K": 300}, "method": {"name": "the phonons' Boltzmann equation with three-phonon, four-phonon and isotope scattering, and wave-like tunnelling between branches, on forces from r²SCAN+rVV10", "program": "The DFT code, phono3py 4.13 and FourPhonon 1.3, with our own scripts for the force constants", "known_error": "In our tests near 300 K, some in PBEsol, crystals that were too anharmonic for this method or had imaginary modes came out at 0.3 to 4 times the measured value."}, "notes": ["The crystal is taken as perfectly ordered, and any mixing of its elements on one kind of site, as in a solid solution, would usually lower the conductivity, and greatly if their masses differ widely.", "An element's sites are numbered in the order in which the structure lists them.", "Wavevectors q are in the reciprocal axes of the conventional cell.", "The values leave out spin–orbit coupling.", "The remaining notes are on the crystal's structure and ground state.", "The ground state's two gaps alone don't show whether spin–orbit coupling has inverted the bands."], "caution": "Some of these results are doubtful; see the notes after them.", "values": {"conductivity_W_per_m_K": null}, "structure": {"cell": {"a": 4.113, "c": 16.597}, "sites": [["Sn", "2d", "1/3", "2/3", 0.1087], ["Sb", "2c", 0, 0, 0.3274], ["Se", "1a", 0, 0, 0], ["Se", "2d", "1/3", "2/3", 0.4166], ["Se", "2d", "1/3", "2/3", 0.7857]], "relaxed_in": "r²SCAN+rVV10", "starting_structure": "a calculated one, made by putting other elements into a structure from the Materials Project or the Crystallography Open Database and relaxing it with the learned potential PET-OMat"}, "ground_state": {"method": "r²SCAN+rVV10", "program": "dft", "energy_above_hull_meV_per_atom": 30, "magnetic_order": "none"}, "notes_on_the_results": {"notes": ["The conductivity isn't settled, since at 300 K the calculated widths of its phonons are on average 12.8% of their frequencies, and we trust this perturbation theory only up to 8%. The fitted force constants give no imaginary phonon.", "Much of the heat would pass by tunnelling between modes, which this method overestimates in a crystal of weakly bound layers, chains or molecules. The solution itself came to 0.85 W/(m K), as a mean over directions. That and the figures below may be far off, and count as no values. In our tests, crystals that were too anharmonic mostly came out at 0.4 to 0.9 times their measured conductivities, but CuI at 4 times. The force constants were fitted to the forces in 100 randomly displaced supercells, without the long-range forces of Born charges, for which the crystal's gap in r²SCAN+rVV10 is too narrow.", "By direction, the solution came to 1.02 W/(m K) in the plane of a and b, and 0.50 along c. The lowest isn't settled, since much of it is tunnelling between modes, which this method overestimates across weakly bound layers or chains.", "The heat capacity is 1.50 MJ/(m³ K). In displacements as large as classical thermal motion's, the cubic forces are 22% of the harmonic ones. The strongest bonds set that figure, which says little of a loosely held atom. Over all the modes, most of which carry little heat, the phonons' widths are on average 12.8% of their frequencies. Four-phonon collisions make 16% of the scattering of those that carry the heat.", "Half of the heat is carried by phonons below 44 cm⁻¹, and nine tenths below 117, in a spectrum that reaches 194. Half is carried by free paths of over 2.2 nm, in modes that hold 3.7% of the heat capacity. Half is carried by phonons that are faster than 1.4 km/s, and half by those that live longer than 1.6 ps. These medians follow whichever modes still carry the heat, so more scattering can raise them.", "By frequency, in steps of 20 cm⁻¹ from zero, the shares of the heat are 15, 30, 18, 10, 10, 8, 3 and 4%, with 2% above 160. By branch, counted from the lowest at each wavevector, the first 6 carry 19, 16, 14, 5, 6 and 4%, and the other 21 together 38%.", "These are the 8 modes with the largest shares of the heat on this mesh of 867 wavevectors, each with its number of equivalent wavevectors, its frequency, speed and lifetime, and their joint share: branch 3 at q = (1/17, 0, 0), ×6, 20 cm⁻¹, 3.4 km/s, 6.7 ps, 3.8%; branch 2 at q = (1/17, 0, 0), ×6, 11 cm⁻¹, 2.2 km/s, 13 ps, 3.1%; branch 1 at q = (1/17, 0, 1/3), ×6, 12 cm⁻¹, 1.8 km/s, 14 ps, 2.3%; branch 1 at q = (1/17, 0, 0), ×6, 11 cm⁻¹, 2.0 km/s, 11 ps, 2.2%; branch 2 at q = (0, 1/17, 1/3), ×6, 13 cm⁻¹, 1.7 km/s, 14 ps, 2.1%; branch 2 at q = (1/17, 1/17, 1/3), ×12, 21 cm⁻¹, 2.3 km/s, 4.7 ps, 2.0%; branch 3 at q = (0, 0, 1/3), ×2, 20 cm⁻¹, 2.7 km/s, 11 ps, 1.9%; branch 1 at q = (0, 1/17, 1/3), ×6, 12 cm⁻¹, 1.3 km/s, 16 ps, 1.4%. The modes nearest Γ also stand for the longer waves that the mesh misses, so their shares, and those of the lowest frequencies, depend on the mesh. The four-phonon rates are sampled at random, so the lifetime and share of a mode that is scattered mostly that way can be far off.", "It would be 10% higher without four-phonon scattering, the same with one isotope of each element, and 1% lower by relaxation times, which treat every collision as resisting the flow. Tunnelling between modes gives 55% of it, or 0.46 W/(m K), which is left out of the shares of the heat above. Our own correction for the longest sound waves, which phono3py's mesh samples poorly, gives 4% of the conductivity. In grains of 100 nm, whose walls scatter every phonon, it is 0.82 W/(m K), or 96% as much. That includes 0.46 W/(m K) of tunnelling, which was calculated again with the walls' scattering added to the modes' widths. Of the heat in those grains, tunnelling aside, half is carried below 47 cm⁻¹ and nine tenths below 120, and the lowest three branches carry 45%. Tunnelling isn't calculated again for the mean values without four-phonon scattering and with one isotope of each element, but is held at 0.46 W/(m K).", "By the fitted force constants, the lowest optical mode at Γ is 28 cm⁻¹, moving the atoms mostly perpendicular to c, with 64% of its kinetic energy on Sb, 25% on Se (16% on Se2) and 11% on Sn; and the lowest mode of the waves that double the cell, at A, is 15 cm⁻¹, moving the atoms mostly perpendicular to c, with 36% of its kinetic energy on Sn, 33% on Sb and 31% on Se (13% on Se3 and 11% on Se2). Under 40 cm⁻¹ the fit can be off by tens of cm⁻¹, and can hide a weak instability. A mode can be low because its atoms are heavy, so these shares needn't show which atom is held most loosely.", "At 300 K its phonons are strongly damped. Heat then also shifts their frequencies, which is left out, and can change the value by a third or more.", "A separate calculation of its harmonic spectrum, by frozen waves, found no imaginary mode at its own wavevectors.", "The remaining notes are on the crystal's structure and ground state.", "In r²SCAN+rVV10, a gap as narrow as this crystal's is often half the real one, or less."]}, "run_times": {"this_property": ["Drawing of randomly displaced supercells: 1 s on 4 vCPUs (AMD EPYC).", "r²SCAN+rVV10 single point, 104 runs: from 38 s (27 atoms, 32 k-points) to 7.1 min (45 atoms, 24 k-points) on 4 vCPUs, summing to 3.7 h.", "phono3py and FourPhonon, phonon Boltzmann transport with three-phonon scattering and randomly sampled four-phonon processes, after a fit of force constants to given forces (9 atoms, 867 three-phonon q-points): 2.9 min on 16 vCPUs (AMD EPYC).", "Together these used 16 vCPU-hours."]}}